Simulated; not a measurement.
{"formula": "Ba6Au3Sn", "space_group": "P2_1/m", "property": "relaxed structure and formation energy", "method": {"name": "r²SCAN", "program": "dft", "known_error": "On alloys and other crystals with few anions or none in our tests, it missed measured formation enthalpies by 0.05 eV per atom and volumes by 1.5% on average. Its competing phases and elements may have used any of our builds. Put on one zero, their energies agreed within 0.13 meV per atom in nine of ten, but about one magnetic run in fifty ended in another state."}, "notes": ["A learned potential took the relaxation's first steps, and DFT finished it. No distortion of lower symmetry was looked for, except any that an order of spins or orbitals brings, so the crystal may be unstable against one.", "The values with spin–orbit coupling rest on a further run, with no atom moved. All the others leave it out.", "The hull is built from a list of measured and predicted phases of these elements, in the same method. Most of those were relaxed by a learned potential and then loosely by DFT, which in a few left the potential's cell as it was.", "In our tests the cohesive energies of 22 transition metals missed by 0.4 eV per atom on average, and a compound carries its elements' errors in proportion.", "The states at the Fermi level are averaged over about 0.1 eV.", "A label such as Ba1 counts that element's sites, in the structure's order.", "The formation energy is relative to bcc Ba, fcc Au and grey Sn.", "Our list of phases has no other structure of this formula, so none was compared.", "r²SCAN puts grey tin, the reference for Sn, about 0.1 eV per atom too far below white tin, the metal (against the real difference in Mehl et al., arXiv:2010.07168). So a metal's formation energy can be about 0.1 eV too high for each Sn atom, as our fit to measured intermetallics also finds, with a wide scatter. That changes its energy above the hull only where elemental Sn is a competing phase."], "structure": {"cell": {"a": 13.335, "b": 4.95, "c": 13.772, "beta": 109.49}, "sites": [["Ba", "2e", 0.0271, 0.25, 0.3901], ["Ba", "2e", 0.1052, 0.25, 0.9423], ["Ba", "2e", 0.385, 0.25, 0.5415], ["Ba", "2e", 0.5781, 0.25, 0.9001], ["Ba", "2e", 0.6951, 0.25, 0.242], ["Ba", "2e", 0.7644, 0.25, 0.7277], ["Au", "2e", 0.06, 0.25, 0.1657], ["Au", "2e", 0.3435, 0.25, 0.9233], ["Au", "2e", 0.8161, 0.25, 0.497], ["Sn", "2e", 0.446, 0.25, 0.2973]], "relaxed_in": "r²SCAN", "before_relaxation": {"source": "a calculated one from the Alexandria database", "space_group": "P2_1/m", "cell": {"a": 13.428, "b": 4.983, "c": 13.898, "beta": 109.67}, "sites": [["Ba", "2e", 0.0271, 0.25, 0.3894], ["Ba", "2e", 0.1042, 0.25, 0.9407], ["Ba", "2e", 0.3859, 0.25, 0.5424], ["Ba", "2e", 0.5795, 0.25, 0.9006], ["Ba", "2e", 0.6924, 0.25, 0.2403], ["Ba", "2e", 0.7639, 0.25, 0.7253], ["Au", "2e", 0.0628, 0.25, 0.1656], ["Au", "2e", 0.3441, 0.25, 0.9243], ["Au", "2e", 0.8155, 0.25, 0.4953], ["Sn", "2e", 0.4453, 0.25, 0.2974]]}}, "values": {"formation_energy_eV_per_atom": -0.652, "energy_above_hull_meV_per_atom": 65, "cohesive_energy_eV_per_atom": 3.23, "band_gap_eV": 0.0, "states_at_fermi_level_per_eV_per_atom": 0.68, "unenhanced_sommerfeld_coefficient_mJ_per_K2_per_mol_of_atoms": 1.61, "density_g_per_cm3": 5.94, "volume_Å3_per_atom": 42.85, "magnetic_order": "none", "formation_energy_with_spin_orbit_eV_per_atom": -0.648, "band_gap_with_spin_orbit_eV": 0.0, "states_at_fermi_level_with_spin_orbit_per_eV_per_atom": 0.7, "dimensions_of_bonding": 3, "is_polar": false, "nearest_neighbours_Å": {"Ba–Au": 3.25, "Ba–Sn": 3.58}, "neighbours": {"Ba1": "4 Au (1 at 3.26, 2 at 3.28 and 1 at 3.58 Å) and 3 Ba (2 at 4.16 and 1 at 4.21 Å)", "Ba2": "4 Au (1 at 3.27, 2 at 3.32 and 1 at 3.33 Å) [tetrahedron, angles 97 to 124°]", "Ba3": "2 Au at 3.56 Å, 3 Sn (2 at 3.58 and 1 at 3.71 Å) and 6 Ba (2 at 4.27, 2 at 4.35 and 2 at 4.38 Å)", "Ba4": "3 Au (1 at 3.25 and 2 at 3.38 Å), 2 Sn at 3.61 Å and 1 Ba at 3.97 Å", "Ba5": "3 Au (2 at 3.29 and 1 at 3.34 Å), 1 Sn at 3.65 Å and 5 Ba (1 at 4.21, 2 at 4.27 and 2 at 4.30 Å)", "Ba6": "3 Au (2 at 3.39 and 1 at 3.47 Å), 2 Sn at 3.67 Å and 6 Ba at 3.97 to 4.52 Å", "Au1 and Au2": "6 Ba at 3.25 to 3.39 Å [octahedron, angles 82 to 98°]", "Au3": "7 Ba at 3.28 to 3.58 Å", "Sn": "8 Ba at 3.58 to 3.71 Å"}, "lowest_mixture_of_other_formulas": [{"formula": "Ba3Au2", "space_group": "R-3", "share_of_atoms": 0.5, "formation_energy_eV_per_atom": -0.657, "structure_is_from": "the Materials Project"}, {"formula": "Ba2Sn", "space_group": "Pnma", "share_of_atoms": 0.3, "formation_energy_eV_per_atom": -0.769, "structure_is_from": "the Materials Project"}, {"formula": "BaAu", "space_group": "Pnma", "share_of_atoms": 0.2, "formation_energy_eV_per_atom": -0.789, "structure_is_from": "the Materials Project"}], "energy_above_that_mixture_meV_per_atom": 65}, "notes_on_the_results": {"notes": ["No lower state came from starting with parallel spins."]}, "run_times": {"relaxation_and_ground_state": ["The learned potential PET-MAD, first guess at the structure, which DFT may not use (20 atoms): 18 s on 4 vCPUs (AMD EPYC).", "r²SCAN single point, 4 runs (20 atoms): from 14 s (15 k-points, spin-polarised) to 71 s (48 k-points, spin-polarised, light settings) on 16 vCPUs, summing to 2.4 min.", "r²SCAN relaxation, 2 runs (20 atoms): 43 s (48 k-points, 5 steps) and 50 s (120 k-points, 2 steps) on 16 vCPUs (Intel Xeon).", "r²SCAN single point with band energies (20 atoms, 60 k-points, bands at 108 k-points): 1.7 min on 16 vCPUs (Intel Xeon).", "r²SCAN single point with density of states (20 atoms, 30 k-points, 240-point k-mesh for the density of states): 46 s on 16 vCPUs (Intel Xeon).", "r²SCAN+SOC single point with density of states (20 atoms, 30 k-points, 240-point k-mesh for the density of states): 2.6 min on 16 vCPUs (Intel Xeon).", "Together these used 2.4 vCPU-hours."]}}